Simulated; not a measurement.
{"formula": "In2AsP", "space_group": "I-42d", "property": "piezoelectric response", "method": {"name": "r²SCAN+rVV10, from the Berry phases and stresses of strained cells, the Born charges and the vibrations at Γ, at 0 K, with the response to a field in r²SCAN", "program": "dft", "known_error": "In our tests of r²SCAN on three crystals like wurtzite, d₃₃ was 2 to 20% from the measured one, and a soft crystal's coefficients, or those whose electrons' and atoms' parts largely cancel, can be much further off."}, "notes": ["The coefficients are the independent ones of one domain, in Voigt's notation, with x along a and y in the plane of a and b. e is for a held strain, and d for a free crystal."], "caution": "Some of these results are doubtful; see the notes after them.", "structure": {"cell": {"a": 5.984, "c": 11.958}, "sites": [["In", "8d", 0.2606, 0.25, 0.125], ["As", "4a", 0, 0, 0], ["P", "4b", 0, 0, 0.5]], "relaxed_in": "r²SCAN+rVV10", "starting_structure": "a calculated one from the Alexandria database"}, "values": {"largest_longitudinal_e_C_per_m2": 0.02, "largest_longitudinal_d_pC_per_N": 0.2, "largest_shear_d_pC_per_N": 0.5, "size_of_hydrostatic_d_pC_per_N": 0.0, "largest_longitudinal_g_mV_m_per_N": 2.0, "largest_thickness_coupling_k2_percent": 0.0, "largest_shear_thickness_coupling_k2_percent": 0.0, "largest_clamped_film_e31f_C_per_m2": 0.02, "largest_harvesting_figure_GPa": 0.0, "e_C_per_m2": {"e14": 0.02, "e36": 0.02}, "d_pC_per_N": {"d14": 0.4, "d36": 0.5}, "elastic_constants_GPa": {"C11": 92.1, "C12": 52.1, "C13": 52.2, "C33": 91.9, "C44": 42.1, "C66": 41.8}}, "ground_state": {"method": "r²SCAN+rVV10", "program": "dft", "energy_above_hull_meV_per_atom": 2, "magnetic_order": "none"}, "notes_on_the_results": {"notes": ["The longitudinal e is largest in size along (x, y, z) = (0.58, 0.58, 0.58), at +0.02 C/m². Of that, +0.93 comes from the electrons with the atoms held, and −0.91 from the atoms' shifts.", "A plate's most nearly longitudinal thickness vibration has a coupling k² of under 0.1%, however the plate is cut. A shear thickness vibration's k² is under 0.1% in any cut.", "In a film that its substrate holds in the plane, the transverse coefficient e₃₁,f, which is the charge on its faces for a stretch in the plane, is up to 0.02 C/m² in size, with the film's normal along c. The harvesting figure e₃₁,f²/ε is under 0.1 GPa.", "In size, the largest longitudinal d is 0.2 pC/N, along (x, y, z) = (0.58, 0.58, 0.58). The largest voltage coefficient g of a plate with electrodes on its faces, which is d over the free crystal's permittivity, both along its normal, is 2.0 mV m/N, along (x, y, z) = (0.58, 0.58, 0.58). The largest shear coefficient of any cut is 0.5 pC/N in size, with the field along c, and the shear in the plane normal to the field. The crystal isn't polar, so an equal pressure on all sides gives no polarisation.", "No total e here reaches 0.1 C/m², and two programs' values can differ by 0.02 C/m², so e and the figures that follow from it are rough.", "The remaining notes are on the crystal's structure and ground state.", "At its size, the gap in r²SCAN+rVV10 is typically 20 to 40% too narrow, by our tests, and can be under half the real one."]}, "run_times": {"this_property": ["r²SCAN+rVV10 finite-difference Γ-point phonons with their ground state (8 atoms, 200 k-points): 2.3 min on 16 vCPUs (AMD EPYC).", "r²SCAN DFPT permittivity and Born charges with their ground state (8 atoms, 200 k-points, 6,240-point k-mesh for the field's response in a reduced basis): 14 min on 32 vCPUs (AMD EPYC).", "r²SCAN+rVV10 single point with Berry-phase polarisation (8 atoms, 8×8×8 k-mesh): 65 s on 4 vCPUs (AMD EPYC).", "r²SCAN+rVV10 single point with Berry-phase polarisation, 4 runs (8 atoms, 8×8×8 k-mesh): 43 to 67 s each on 16 vCPUs, summing to 3.5 min.", "Together these used 9.2 vCPU-hours."]}}